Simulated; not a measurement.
{"formula": "Mg4TaPd5", "space_group": "P4/mmm", "property": "electric field gradients and quadrupole couplings", "method": {"name": "r²SCAN", "program": "our DFT code", "known_error": "In our tests on 74 crystals, 83 quadrupole couplings of various elements lay typically 10% from the measured ones, and within 25% four times in five, though small ones can be far off."}, "notes": ["The gradients are for atoms at rest. Vzz is the tensor's principal value of largest size. A coupling is the size of eQVzz/h, for the isotope's tabulated quadrupole moment Q (Stone, IAEA, INDC(NDS)-0833, 2021). A site's number counts its element's sites in the structure's order.", "Spin–orbit coupling is left out, which can move the gradients at and beside Ta. In our tests it moved some heavy elements' by next to nothing, and Bi's in Bi₂Se₃ by over half."], "caution": "Some of these results are doubtful; see the notes after them.", "values": {"sites": {"Mg1": {"Vzz_1e21_V_per_m2": -0.31, "asymmetry": 0.0, "Vzz_axis": "along c", "isotope": "25Mg", "quadrupole_coupling_size_MHz": 1.47, "highest_NQR_line_MHz": 0.44}, "Mg2": {"Vzz_1e21_V_per_m2": -0.53, "asymmetry": 0.0, "Vzz_axis": "along c", "isotope": "25Mg", "quadrupole_coupling_size_MHz": 2.54, "highest_NQR_line_MHz": 0.761}, "Ta": {"Vzz_1e21_V_per_m2": 1.18, "asymmetry": 0.0, "isotope": "181Ta", "quadrupole_coupling_size_MHz": 90.5, "highest_NQR_line_MHz": 19.4}, "Pd1": {"Vzz_1e21_V_per_m2": 5.77, "asymmetry": 0.0, "isotope": "105Pd", "quadrupole_coupling_size_MHz": 92.1, "highest_NQR_line_MHz": 27.6}, "Pd2": {"Vzz_1e21_V_per_m2": 0.93, "asymmetry": 0.0, "isotope": "105Pd", "quadrupole_coupling_size_MHz": 14.8, "highest_NQR_line_MHz": 4.45}, "Pd3": {"Vzz_1e21_V_per_m2": 4.93, "asymmetry": 0.0, "isotope": "105Pd", "quadrupole_coupling_size_MHz": 78.7, "highest_NQR_line_MHz": 23.6}}}, "structure": {"cell": {"a": 2.969, "c": 17.837}, "sites": [["Mg", "2g", 0, 0, 0.2061], ["Mg", "2g", 0, 0, 0.4022], ["Ta", "1a", 0, 0, 0], ["Pd", "1d", 0.5, 0.5, 0.5], ["Pd", "2h", 0.5, 0.5, 0.1045], ["Pd", "2h", 0.5, 0.5, 0.3041]], "relaxed_in": "r²SCAN", "starting_structure": "a calculated one from the Alexandria database"}, "ground_state": {"method": "r²SCAN", "program": "our DFT code", "energy_above_hull_meV_per_atom": 40, "magnetic_order": "none"}, "notes_on_the_results": {"notes": ["The gradient at Pd1, Pd2 and Pd3 is what is left of large parts that cancel. In our repeats of gradients over 0.3 × 10²¹ V/m² that passed our other checks, our DFT code's and VASP's sizes differed by over a quarter at 3 of 36 sites of Pd and 12 of 55 of Pt.", "At Ta, Pd1, Pd2 and Pd3, a coarser mesh of k-points may change the gradient by up to a quarter, or by 0.04 × 10²¹ V/m² where it is small."]}, "run_times": {"this_property": ["Our DFT code, r²SCAN single point with electric field gradients, 2 runs (10 atoms): 12 s (1,350 k-points) and 17 s (2,646 k-points) on 16 vCPUs (AMD EPYC)."]}}